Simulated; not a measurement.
{"series": "Guests making the same hops into vacancies of amorphous Pd₈₀Si₂₀, in which only the guest changes", "guest": "Ta", "host": "amorphous Pd₈₀Si₂₀", "what": "One Ta atom on a site of Pd, hopping into a vacancy of that site's element beside it. A real glass needn't diffuse by vacancies, which can close up, above all when it's warm.", "method": "Plane-wave PAW DFT in our DFT code, in neutral cells at the host's own lattice, with a Gaussian smearing of 0.1 eV and no vibrational terms. r²SCAN relaxed the atoms to about 0.025 eV/Å, and ran climbing-image elastic bands to 0.06, at the one k-point (¼, ¼, ¼) and without the program's default test that a top has only one unstable direction. Its energies are single points with a search for lower electronic states, on a shifted 2×2×2 mesh, with a smooth cutoff centred on 510 eV, and are extrapolated to no smearing. PBEsol and RPBE have the same structures, scaled to the host's volume in that functional, with no relaxation or search of their own, so a very low barrier can come out negative. They start from r²SCAN's state, or for a foreign guest from V to Ni afresh, with a moment on it.", "search": "The learned potential PET-MAD-S 1.6 tried 24 random vacancies, each with up to three of its nearest like atoms. 17 stayed open at both ends of a hop with a barrier, and each took its easiest such hop. r²SCAN ran 12 of them for the host's own atom, and these are among those that it confirmed. So they aren't a fair sample of all its sites, and probably favour that atom over a guest. A guest starts from that atom's band. The potential also relaxed three bowed paths for it, and r²SCAN ran the lowest that went another way, if that was about as low. Other neighbours' hops, and the vacancy's way back round the guest, weren't tried.", "definitions": "The substitution energy is that of exchanging a host atom for the guest, with both elements as reservoirs. It and the binding count from any lower state to which the host relaxed once its atom was put back (host_settled_by_eV). A vacancy's formation energy is against its own element too. The binding is positive where the guest makes the vacancy cheaper to form. The barrier is the path's top over its start. The activation over the host's own atom is the guest's barrier, less that atom's on the same hop and less the binding. An element's reference is its crystal, relaxed in each functional: body-centred cubic Ta; face-centred cubic Pd (μB an atom: 0.4 in r²SCAN, 0.2 in PBEsol, 0.4 in RPBE, though the real metal is no magnet). A rate is (kT/h) exp(−barrier/kT), with that prefactor assumed, for a guest that is already at the start. It ignores the hop back, and so is no rate of diffusion. Neighbours lie within 0.45 Å of the sum of the two covalent radii. Charges and volumes are Bader's, and are null where the program warned of unstable basins at or beside the guest, and for Be, whose charges proved erratic. Moments are Hirshfeld's, and in a host that is otherwise no magnet a small one on the cell alone may be an artefact. atoms_near lists those within 3.6 Å of the guest, by their x, y and z from it in Å. band is at the one k-point, and gives each image's distance of the guest from its start in Å, and its energy in eV. Of the other bands, an unfinished one was usually stopped as too high, so its top is no saddle, and one to no well ends under 0.05 eV below its top. band's_warnings are the program's own codes. estimated_change_at_a_relaxed_volume_eV comes from the pressures and the bulk modulus, and isn't included in any value.", "lab_check": "This missed its check. In 16 cases in Pd–Cu–Si and Fe–Ni–B glasses, changes between guests in the main method's mean activation over the host's own atom were set against those in measured activation energies of diffusion (as tabulated by Faupel et al., Rev. Mod. Phys., 2003). They were off by a mean of 0.92 eV, or 105% of their measured size, and 20 of the 45 over 0.3 eV had the right sign. No barrier, binding, substitution energy or vacancy's energy was checked by itself.", "known_errors": "Sites differ, and one guest's barriers in one host scatter by a median 60% of their mean. A missed path leaves a barrier too high. Twice as many bowed paths from another seed moved 48 barriers by a mean of 0.000 eV (0.0% of their mean size). Going from the one k-point to the mesh moved 1309 barriers of voids and vacancies by a mean of 0.05 eV (5% of their mean size), and a 3×3×3 mesh then moved 16 voids' barriers by a mean of 0.02 eV (1% of their mean size). VASP's r²SCAN, on the same structures, differed from 23 barriers by a mean of 0.005 eV (0.5% of their mean size). The test of a top's order left 13 voids' barriers unchanged, 12 of them in metallic glasses. Three more, in trial cells of nitrides, gave no comparison, as the repeat found a lower start. No larger cell was tried.", "the_host": {"cells": "3 periodic cells with no surface, chosen from four or five for a low energy and no strong Bragg peak, though so small a cell can be partly ordered or demixed. Learned potentials quenched them from the melt (NEP89, under 1 GPa, at about 2 and 8 K/ps). The learned PET-MAD-S 1.6 annealed each briefly and kept whichever of 490 or more local disturbances, swaps of unlike atoms among them, lowered it, and r²SCAN relaxed it to about zero stress. Such a glass can still settle further, and a deposited film can be more porous, less pure or crystalline.", "atoms_in_a_cell": {"Pd": 80, "Si": 20}, "in_r²SCAN_without_spin": {"density_g_cm3": 10.2, "one_cell's_rough_bulk_modulus_GPa": 170, "states_at_the_Fermi_level_per_eV_and_atom": 0.42, "mean_Bader_charges_e": {"Pd": -0.27, "Si": 1.08}}}, "over_the_hops": {"on_Pd_sites": {"substitution_energy_eV": {"count": 4, "mean": {"r²SCAN": 0.02, "PBEsol": -0.17, "RPBE": -0.04}, "r²SCAN's_range": [-0.42, 0.66], "r²SCAN's_standard_error": 0.24, "methods'_agreement_beyond_0.05_eV": {"on_each_member's_sign": {"agree": 3, "disagree": 0, "too_close_to_tell": 1}, "on_each_pair's_order": {"agree": 6, "disagree": 0}}}, "binding_to_the_vacancy_eV": {"count": 4, "mean": {"r²SCAN": -0.17, "PBEsol": -0.19, "RPBE": -0.21}, "r²SCAN's_range": [-0.22, -0.13], "r²SCAN's_standard_error": 0.02, "methods'_agreement_beyond_0.05_eV": {"on_each_member's_sign": {"agree": 4, "disagree": 0}, "on_each_pair's_order": {"agree": 1, "disagree": 0, "too_close_to_tell": 5}}}, "barrier_eV": {"count": 4, "mean": {"r²SCAN": 0.49, "PBEsol": 0.51, "RPBE": 0.46}, "r²SCAN's_range": [0.09, 0.74], "r²SCAN's_standard_error": 0.14, "methods'_agreement_beyond_0.05_eV": {"on_each_member's_sign": {"agree": 4, "disagree": 0}, "on_each_pair's_order": {"agree": 5, "disagree": 0, "too_close_to_tell": 1}}}, "activation_over_the_host's_own_atom_eV": {"count": 4, "mean": {"r²SCAN": 0.34, "PBEsol": 0.44, "RPBE": 0.37}, "r²SCAN's_range": [0.11, 0.57], "r²SCAN's_standard_error": 0.1, "methods'_agreement_beyond_0.05_eV": {"on_each_member's_sign": {"agree": 4, "disagree": 0}, "on_each_pair's_order": {"agree": 6, "disagree": 0}}}}}, "hops": [{"hop": 1, "cell": 1, "between_sites_of": "Pd", "barrier_eV": {"r²SCAN": 0.09, "PBEsol": 0.08, "RPBE": 0.07}, "end_over_start_eV": {"r²SCAN": -0.56, "PBEsol": -0.63, "RPBE": -0.58}, "substitution_energy_eV": {"r²SCAN": -0.28, "PBEsol": -0.56, "RPBE": -0.3}, "binding_to_the_vacancy_eV": {"r²SCAN": -0.19, "PBEsol": -0.26, "RPBE": -0.22}, "activation_over_the_host's_own_atom_eV": {"r²SCAN": 0.11, "PBEsol": 0.15, "RPBE": 0.12}, "barrier_of_the_host's_own_atom_eV": {"r²SCAN": 0.18, "PBEsol": 0.19, "RPBE": 0.17}, "vacancy's_formation_energy_with_no_guest_eV": {"PBEsol": 1.27, "RPBE": 0.98}, "log10_of_the_hop's_rate_per_s": {"100 °C": {"r²SCAN": 11.6, "PBEsol": 11.9, "RPBE": 12.0, "spread": 0.4}, "400 °C": {"r²SCAN": 12.4, "PBEsol": 12.6, "RPBE": 12.6, "spread": 0.2}}, "in_r²SCAN": {"with_no_vacancy": {"distance_from_the_site_Å": 0.1, "neighbours": {"Pd": {"count": 11, "shortest_Å": 2.63, "mean_Å": 2.83}, "Si": {"count": 1, "shortest_Å": 2.88, "mean_Å": 2.88}}, "charge_e": 1.63, "volume_Å³": 13.6, "moment_μB": 0.0}, "at_the_start": {"neighbours": {"Pd": {"count": 11, "shortest_Å": 2.63, "mean_Å": 2.91}, "Si": {"count": 1, "shortest_Å": 2.61, "mean_Å": 2.61}}, "charge_e": 1.55, "volume_Å³": 14.3, "moment_μB": 0.0, "atoms_near": "Si 2.48 -0.84 0.00; Pd -0.68 -2.44 -0.72; Pd 0.28 2.06 -1.64; Pd 0.57 -1.99 1.68; Pd -0.84 0.24 2.52; Pd -1.53 2.13 0.58; Pd -0.76 -0.38 -2.55; Pd 2.09 -0.03 -2.22; Pd 2.64 1.67 -0.12; Pd 0.86 2.52 1.82; Pd 2.30 0.14 2.26; Pd -2.27 -1.97 1.49; Si -2.20 1.92 -1.73"}, "at_the_top": {"neighbours": {"Pd": {"count": 10, "shortest_Å": 2.61, "mean_Å": 2.9}, "Si": {"count": 1, "shortest_Å": 2.71, "mean_Å": 2.71}}, "charge_e": 1.56, "volume_Å³": 14.6, "moment_μB": 0.0, "atoms_near": "Pd -0.31 -2.52 -0.63; Pd 0.89 -1.75 1.75; Pd -0.20 -0.51 -2.58; Pd 0.55 2.08 -1.57; Pd -1.14 2.29 0.77; Si 2.61 -0.71 0.12; Pd -0.53 0.42 2.65; Pd -1.90 -1.77 1.53; Pd 2.50 0.11 -2.09; Si -1.87 2.19 -1.57; Pd -2.81 0.05 -1.78; Pd 2.89 1.93 0.00; Pd 2.64 0.38 2.34"}, "moving_most_across_the_top": "the guest", "at_the_end": {"neighbours": {"Pd": {"count": 11, "shortest_Å": 2.59, "mean_Å": 2.82}, "Si": {"count": 1, "shortest_Å": 2.9, "mean_Å": 2.9}}, "charge_e": 1.69, "volume_Å³": 13.3, "moment_μB": 0.0}, "jump_Å": 2.24, "neighbours_left_behind": 6, "other_atoms_that_moved_over_1_Å": ["Si 1.7", "Si 1.2", "Pd 1.1"], "band": [[0.0, 0.0], [0.1, 0.08], [0.4, 0.11], [1.2, -0.09], [1.8, -0.28], [1.9, -0.39], [1.9, -0.44], [2.0, -0.61], [2.0, -0.69], [2.1, -0.75], [2.2, -0.82]], "moved_with_spin": false, "rise_in_the_cell's_pressure_from_start_to_top_GPa": -0.02, "estimated_change_at_a_relaxed_volume_eV": {"barrier": 0.0}}, "notes_on_the_results": {"doubts": ["At the end, a host atom lies over 1 Å from its place in the hop of the host's own atom."]}}, {"hop": 2, "cell": 1, "between_sites_of": "Pd", "barrier_eV": {"r²SCAN": 0.74, "PBEsol": 0.73, "RPBE": 0.73}, "end_over_start_eV": {"r²SCAN": 0.56, "PBEsol": 0.67, "RPBE": 0.52}, "substitution_energy_eV": {"r²SCAN": -0.42, "PBEsol": -0.63, "RPBE": -0.46}, "binding_to_the_vacancy_eV": {"r²SCAN": -0.15, "PBEsol": -0.17, "RPBE": -0.2}, "activation_over_the_host's_own_atom_eV": {"r²SCAN": 0.57, "PBEsol": 0.8, "RPBE": 0.61}, "barrier_of_the_host's_own_atom_eV": {"r²SCAN": 0.32, "PBEsol": 0.11, "RPBE": 0.32}, "vacancy's_formation_energy_with_no_guest_eV": {"r²SCAN": 1.43, "PBEsol": 1.51, "RPBE": 1.29}, "log10_of_the_hop's_rate_per_s": {"100 °C": {"r²SCAN": 2.8, "PBEsol": 3.0, "RPBE": 3.0, "spread": 0.2}, "400 °C": {"r²SCAN": 7.6, "PBEsol": 7.7, "RPBE": 7.7, "spread": 0.1}}, "in_r²SCAN": {"with_no_vacancy": {"distance_from_the_site_Å": 0.2, "neighbours": {"Pd": {"count": 12, "shortest_Å": 2.58, "mean_Å": 2.85}, "Si": {"count": 2, "shortest_Å": 2.84, "mean_Å": 2.93}}, "charge_e": 1.62, "volume_Å³": 13.1, "moment_μB": 0.0}, "at_the_start": {"neighbours": {"Pd": {"count": 11, "shortest_Å": 2.56, "mean_Å": 2.86}, "Si": {"count": 2, "shortest_Å": 2.88, "mean_Å": 2.93}}, "charge_e": 1.64, "volume_Å³": 13.9, "moment_μB": 0.0, "atoms_near": "Pd -0.19 -1.75 1.86; Pd -1.42 2.15 -0.35; Pd 1.72 -0.16 -2.05; Pd 2.51 0.87 0.42; Pd 0.82 0.59 2.62; Pd 2.24 -1.73 0.30; Si -0.44 1.17 -2.59; Pd -2.11 -1.96 0.02; Pd -0.51 -1.72 -2.30; Si 0.32 -2.94 -0.32; Pd -2.51 0.06 -1.78; Pd 1.29 2.42 -1.44; Pd 0.97 2.92 1.14"}, "at_the_top": {"neighbours": {"Pd": {"count": 9, "shortest_Å": 2.56, "mean_Å": 2.92}, "Si": {"count": 2, "shortest_Å": 2.69, "mean_Å": 2.76}}, "charge_e": 1.52, "volume_Å³": 15.4, "moment_μB": 0.0, "atoms_near": "Pd 1.03 -2.10 1.05; Pd -0.80 -0.37 2.47; Pd -0.30 2.07 -1.62; Si -2.36 1.18 -0.51; Pd -0.93 -2.42 -0.82; Si 0.68 1.84 2.04; Pd -1.23 -0.33 -2.55; Pd 2.34 0.15 1.67; Pd -1.55 2.36 1.63; Pd 2.09 2.52 0.32; Pd -3.23 -0.94 -0.72; Si 0.93 0.57 -3.33"}, "moving_most_across_the_top": "the guest", "at_the_end": {"neighbours": {"Pd": {"count": 10, "shortest_Å": 2.52, "mean_Å": 2.87}, "Si": {"count": 2, "shortest_Å": 2.75, "mean_Å": 2.98}}, "charge_e": 1.62, "volume_Å³": 14.2, "moment_μB": 0.0}, "jump_Å": 2.28, "neighbours_left_behind": 8, "other_atoms_that_moved_over_1_Å": [], "band": [[0.0, 0.0], [0.1, 0.03], [0.2, 0.12], [0.6, 0.53], [1.2, 0.81], [1.6, 0.83], [1.8, 0.82], [2.0, 0.78], [2.2, 0.72], [2.3, 0.7]], "other_bands'_tops_eV": ["0.83"], "moved_with_spin": false, "rise_in_the_cell's_pressure_from_start_to_top_GPa": -0.12, "estimated_change_at_a_relaxed_volume_eV": {"barrier": 0.0}}}, {"hop": 3, "cell": 2, "between_sites_of": "Pd", "barrier_eV": {"r²SCAN": 0.63, "PBEsol": 0.76, "RPBE": 0.62}, "end_over_start_eV": {"r²SCAN": -0.74, "PBEsol": -0.77, "RPBE": -0.67}, "substitution_energy_eV": {"r²SCAN": 0.14, "PBEsol": 0.01, "RPBE": 0.05}, "binding_to_the_vacancy_eV": {"r²SCAN": -0.13, "PBEsol": -0.13, "RPBE": -0.17}, "activation_over_the_host's_own_atom_eV": {"r²SCAN": 0.44, "PBEsol": 0.52, "RPBE": 0.48}, "barrier_of_the_host's_own_atom_eV": {"r²SCAN": 0.32, "PBEsol": 0.37, "RPBE": 0.31}, "vacancy's_formation_energy_with_no_guest_eV": {"r²SCAN": 1.72, "PBEsol": 1.92, "RPBE": 1.55}, "log10_of_the_hop's_rate_per_s": {"100 °C": {"r²SCAN": 4.4, "PBEsol": 2.7, "RPBE": 4.5, "spread": 1.8}, "400 °C": {"r²SCAN": 8.4, "PBEsol": 7.5, "RPBE": 8.5, "spread": 1.0}}, "in_r²SCAN": {"with_no_vacancy": {"distance_from_the_site_Å": 0.2, "neighbours": {"Pd": {"count": 10, "shortest_Å": 2.55, "mean_Å": 2.74}, "Si": {"count": 3, "shortest_Å": 2.77, "mean_Å": 2.85}}, "charge_e": 1.65, "volume_Å³": 12.4, "moment_μB": 0.0}, "at_the_start": {"neighbours": {"Pd": {"count": 9, "shortest_Å": 2.55, "mean_Å": 2.73}, "Si": {"count": 3, "shortest_Å": 2.74, "mean_Å": 2.85}}, "charge_e": 1.64, "volume_Å³": 13.2, "moment_μB": 0.0, "atoms_near": "Pd 0.36 0.57 -2.46; Pd -1.98 -0.51 -1.61; Pd 0.54 2.37 1.10; Pd -0.21 -1.23 2.36; Pd 1.95 -1.35 -1.28; Si 1.68 -1.96 0.93; Pd -1.87 2.03 -0.09; Pd 2.43 1.28 -0.73; Pd -2.57 -0.78 1.01; Si -1.52 1.07 2.20; Pd 2.18 0.26 1.95; Si 0.33 2.63 -1.29; Si -1.67 -2.95 1.20"}, "at_the_top": {"neighbours": {"Pd": {"count": 8, "shortest_Å": 2.47, "mean_Å": 2.79}, "Si": {"count": 2, "shortest_Å": 2.66, "mean_Å": 2.68}}, "charge_e": 1.53, "volume_Å³": 14.6, "moment_μB": 0.0, "atoms_near": "Pd -1.99 0.38 -1.41; Pd 0.63 1.62 -1.92; Pd 2.42 -0.24 -0.95; Si 2.18 -0.67 1.36; Pd -2.26 0.28 1.46; Si -1.29 -1.94 1.37; Pd 0.23 -0.02 2.70; Pd 0.06 -0.89 -2.73; Pd -1.23 2.60 0.07; Si -1.01 2.12 2.47; Pd 0.80 -2.76 2.03"}, "moving_most_across_the_top": "the guest", "at_the_end": {"neighbours": {"Pd": {"count": 10, "shortest_Å": 2.59, "mean_Å": 2.85}, "Si": {"count": 2, "shortest_Å": 2.77, "mean_Å": 2.83}}, "charge_e": 1.57, "volume_Å³": 14.2, "moment_μB": 0.0}, "jump_Å": 2.83, "neighbours_left_behind": 8, "other_atoms_that_moved_over_1_Å": [], "band": [[0.0, 0.0], [0.1, 0.1], [0.7, 0.59], [1.2, 0.69], [1.7, 0.56], [2.2, 0.09], [2.7, -0.57], [2.8, -0.66]], "moved_with_spin": false, "rise_in_the_cell's_pressure_from_start_to_top_GPa": 0.18, "estimated_change_at_a_relaxed_volume_eV": {"barrier": 0.0}}}, {"hop": 4, "cell": 3, "between_sites_of": "Pd", "barrier_eV": {"r²SCAN": 0.47, "PBEsol": 0.48, "RPBE": 0.44}, "end_over_start_eV": {"r²SCAN": -0.71, "PBEsol": -0.76, "RPBE": -0.64}, "substitution_energy_eV": {"r²SCAN": 0.66, "PBEsol": 0.51, "RPBE": 0.55}, "binding_to_the_vacancy_eV": {"r²SCAN": -0.22, "PBEsol": -0.19, "RPBE": -0.26}, "activation_over_the_host's_own_atom_eV": {"r²SCAN": 0.25, "PBEsol": 0.31, "RPBE": 0.25}, "barrier_of_the_host's_own_atom_eV": {"r²SCAN": 0.45, "PBEsol": 0.36, "RPBE": 0.44}, "vacancy's_formation_energy_with_no_guest_eV": {"r²SCAN": 1.2, "PBEsol": 1.44, "RPBE": 1.07}, "log10_of_the_hop's_rate_per_s": {"100 °C": {"r²SCAN": 6.5, "PBEsol": 6.4, "RPBE": 7.0, "spread": 0.6}, "400 °C": {"r²SCAN": 9.6, "PBEsol": 9.6, "RPBE": 9.9, "spread": 0.3}}, "in_r²SCAN": {"with_no_vacancy": {"distance_from_the_site_Å": 0.2, "neighbours": {"Pd": {"count": 9, "shortest_Å": 2.64, "mean_Å": 2.75}, "Si": {"count": 3, "shortest_Å": 2.65, "mean_Å": 2.72}}, "charge_e": 1.48, "volume_Å³": 13.0, "moment_μB": 0.0}, "at_the_start": {"neighbours": {"Pd": {"count": 9, "shortest_Å": 2.63, "mean_Å": 2.83}, "Si": {"count": 3, "shortest_Å": 2.67, "mean_Å": 2.72}}, "charge_e": 1.47, "volume_Å³": 14.1, "moment_μB": 0.0, "atoms_near": "Pd 0.28 2.56 -0.54; Pd 2.34 0.59 -1.08; Si -2.19 -0.26 1.51; Si 1.90 -1.42 1.34; Pd -2.05 -1.03 -1.47; Si -0.61 1.14 -2.44; Pd -0.10 -1.11 2.53; Pd 1.97 1.20 1.53; Pd 0.51 -0.95 -2.59; Pd -0.80 1.93 1.91; Pd -2.35 1.67 -0.48; Pd 2.39 -2.26 -0.90"}, "at_the_top": {"neighbours": {"Pd": {"count": 10, "shortest_Å": 2.59, "mean_Å": 3.0}, "Si": {"count": 3, "shortest_Å": 2.67, "mean_Å": 2.68}}, "charge_e": 1.42, "volume_Å³": 14.9, "moment_μB": 0.0, "atoms_near": "Pd -2.04 -0.46 -1.52; Pd 0.13 -0.15 2.63; Si -1.99 0.69 1.63; Si 2.22 -0.45 1.42; Si -0.30 1.85 -1.92; Pd 0.60 -0.28 -2.67; Pd 2.36 1.25 -0.96; Pd -1.93 -1.73 1.42; Pd 2.42 -1.52 -0.82; Pd -2.16 2.32 -0.29; Pd 0.78 -2.63 1.84; Pd 2.10 1.98 1.68; Pd 0.44 3.35 -0.27"}, "moving_most_across_the_top": "the guest", "at_the_end": {"neighbours": {"Pd": {"count": 10, "shortest_Å": 2.56, "mean_Å": 2.83}, "Si": {"count": 3, "shortest_Å": 2.77, "mean_Å": 2.9}}, "charge_e": 1.61, "volume_Å³": 13.3, "moment_μB": 0.0}, "jump_Å": 2.81, "neighbours_left_behind": 7, "other_atoms_that_moved_over_1_Å": [], "band": [[0.0, 0.0], [0.2, 0.16], [0.8, 0.46], [1.6, 0.17], [2.3, -0.44], [2.7, -0.7], [2.8, -0.74]], "moved_with_spin": false, "rise_in_the_cell's_pressure_from_start_to_top_GPa": -0.25, "estimated_change_at_a_relaxed_volume_eV": {"barrier": 0.0}}}], "run_times": ["r²SCAN relaxations and elastic bands in our DFT code, for a hop into a vacancy, 4 runs (99 atoms): 26 to 36 s each on one H200.", "searches for lower electronic states, and single points in r²SCAN, PBEsol and RPBE, in our DFT code, 4 runs (99 atoms): 2,471 to 2,570 s each on 16 vCPUs (AMD EPYC, Intel Xeon).", "a search for paths on the learned potential PET-MAD-S 1.6, 4 runs (99 atoms): 478 to 677 s each on 4 vCPUs (AMD EPYC).", "r²SCAN relaxations and elastic bands in our DFT code, for a hop into a vacancy, 4 runs (99 atoms): 27 to 73 s each on one H100.", "searches for lower electronic states, and single points in r²SCAN, PBEsol and RPBE, in our DFT code, 9 runs (99 to 100 atoms): 32 to 90 s each on one H100.", "r²SCAN relaxations in our DFT code, of a guest on the host's site, 4 runs (100 atoms): 131 to 575 s each on 8 vCPUs (AMD EPYC, Intel Xeon).", "r²SCAN relaxation of an element's crystal in our DFT code, 2 runs (1 atoms): 9 to 11 s each on 8 vCPUs (AMD EPYC).", "PBEsol relaxation of an element's crystal in our DFT code, 2 runs (1 atoms): 8 to 9 s each on 8 vCPUs (AMD EPYC).", "RPBE relaxation of an element's crystal in our DFT code, 2 runs (1 atoms): 8 to 9 s each on 8 vCPUs (AMD EPYC).", "searches for lower electronic states, and single points in r²SCAN, PBEsol and RPBE, in our DFT code, 2 runs (100 atoms): 31 to 34 s each on one H200."]}